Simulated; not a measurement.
{"formula": "CeScNi2Ge2", "space_group": "P-3m1", "property": "magnetic ground state among collinear orders", "method": {"name": "r²SCAN", "program": "dft", "known_error": "On compounds of Ce, Yb and the actinides in our tests, it told rightly whether a magnet has a net moment or is an antiferromagnet in 29 of 41, and gave moments to 30 of 43 that have no magnetic order. Its competing phases and elements may have used any of our builds. Put on one zero, their energies agreed within 0.13 meV per atom in nine of ten, but about one magnetic run in fifty ended in another state."}, "notes": ["The moments are spins alone, and a site's is that within a sphere whose radius is about 0.4 of its atom's shortest bond.", "r²SCAN leaves the 4f electron of trivalent Ce at the Fermi level, which can make an insulator a metal. A partly filled 4f shell has several states in r²SCAN, and a calculation can end in one that is up to 0.1 eV per atom above the lowest.", "r²SCAN can give a metal moments that are too large, or that the real one lacks, and can choose the wrong order.", "The moment on Ce is the spin alone, without the orbital moment, which opposes the spin and is usually larger."], "caution": "Some of these results are doubtful; see the notes after them.", "values": {"magnetic_order": "antiferromagnetic", "kind_of_order_is_decided_in_this_method": true, "net_moment_μB_per_formula_unit": 0.0, "site_moments_μB": {"Ce": [0.9, -0.9]}, "list_of_orders": [{"order": "the ground state's order (spins opposed in 2/3 of the Ce–Ce pairs at 4.18 Å, none at 6.99 Å and 1/3 at 7.24 Å)", "energy_meV_per_magnetic_atom": -7.4}, {"order": "spins opposed in 2/3 of the Ce–Ce pairs at 4.18 Å, all at 6.99 Å and 2/3 at 7.24 Å", "energy_meV_per_magnetic_atom": -7.2}, {"order": "spins opposed in 2/3 of the Ce–Ce pairs at 4.18 Å, none at 6.99 Å and 2/3 at 7.24 Å", "energy_meV_per_magnetic_atom": -6.1}, {"order": "spins opposed in 2/3 of the Ce–Ce pairs at 4.18 Å, all at 6.99 Å and 1/3 at 7.24 Å", "energy_meV_per_magnetic_atom": -5.9}, {"order": "parallel spins", "energy_meV_per_magnetic_atom": 0}]}, "structure": {"cell": {"a": 4.18, "c": 6.988}, "sites": [["Ce", "1a", 0, 0, 0], ["Sc", "1b", 0, 0, 0.5], ["Ni", "2d", "1/3", "2/3", 0.3195], ["Ge", "2d", "1/3", "2/3", 0.7118]], "relaxed_in": "r²SCAN", "starting_structure": "a calculated one from the Alexandria database"}, "ground_state": {"method": "r²SCAN", "program": "dft", "energy_above_hull_meV_per_atom": 0}, "notes_on_the_results": {"notes": ["By their coarse meshes of k-points, the list's energies can be several meV off.", "Spins are opposed in 2/3 of the Ce–Ce pairs at 4.18 Å. The spins form (110) layers 2.1 Å apart, two up and two down.", "This is the lowest state found from seven collinear starts. The list's distances and energies, per Ce, are from rougher runs with fewer k-points, on the structure relaxed from parallel spins. With the full k-points, and relaxed only where that promised a gain, this state lies 7.4 meV per Ce below parallel spins. Relaxing this order promised next to no gain, so its structure is the one to which the parallel start relaxed. The list leaves out further states, from −5.6 up."]}}